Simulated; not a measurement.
{"formula": "LaCo2P2", "space_group": "I4/mmm", "property": "electric field gradients and quadrupole couplings", "method": {"name": "r²SCAN", "program": "dft", "known_error": "In our tests on 74 crystals, none a known magnet or with a U, 83 quadrupole couplings lay typically 10% from the measured ones, but small ones can be far off, and in four salts with nearly degenerate d orbitals Fe's Mössbauer splittings were mostly 1.6 to 3 times too large."}, "notes": ["The gradients are for atoms at rest. Vzz is the tensor's principal value of largest size. A coupling is the size of eQVzz/h, for the isotope's tabulated quadrupole moment Q (Stone, IAEA, INDC(NDS)-0833, 2021).", "The gradients are those of the magnetic state, whose order, uneven filling of the orbitals or slight distortion can give a site a gradient or an asymmetry that the structure's symmetry forbids. Where it makes a site's atoms differ, the largest is given. An NQR line leaves out the hyperfine field of that order, which would split it.", "The remaining notes are on the crystal's structure and ground state.", "r²SCAN can give a metal moments that are too large, or that the real one lacks, and can choose the wrong order."], "caution": "Some of these results are doubtful; see the notes after them.", "values": {"sites": {"La": {"Vzz_1e21_V_per_m2": -2.7, "asymmetry": 0.0, "isotope": "139La", "quadrupole_coupling_size_MHz": 13.5, "highest_NQR_line_MHz": 2.89}, "Co": {"Vzz_1e21_V_per_m2": -1.35, "asymmetry": 0.0, "Vzz_axis": "along c", "isotope": "59Co", "quadrupole_coupling_size_MHz": 13.7, "highest_NQR_line_MHz": 2.94}, "P": {"Vzz_1e21_V_per_m2": 1.79, "asymmetry": 0.0}}}, "structure": {"cell": {"a": 3.805, "c": 11.012}, "sites": [["La", "2a", 0, 0, 0], ["Co", "4d", 0, 0.5, 0.25], ["P", "4e", 0, 0, 0.3503]], "relaxed_in": "r²SCAN", "starting_structure": "a calculated one from the Materials Project"}, "ground_state": {"method": "r²SCAN", "program": "dft", "energy_above_hull_meV_per_atom": 0, "magnetic_order": "antiferromagnetic", "kind_of_order_is_decided_in_this_method": false}, "notes_on_the_results": {"notes": ["By Löwdin's projections, Co's d orbitals hold 7.97 electrons, and dxy + dx²−y² − (dxz + dyz)/2 − dz² is −0.14, with z along the axis of Vzz. These counts move charge from anions to cations, so they compare only between sites with like neighbours, and to about 0.03 electron. A positive imbalance makes Vzz more positive, but uneven p orbitals, which aren't counted, often outweigh it.", "At La and P, a coarser mesh of k-points may change the gradient by up to a quarter, or by 0.04 × 10²¹ V/m² where it is small.", "The remaining notes are on the crystal's structure and ground state.", "Learned potentials relaxed some other structures of this formula and put them higher, and DFT didn't calculate them, so one may still be lower.", "The magnetic order is undecided, since the lowest states are too close to rank with confidence."]}, "run_times": {"this_property": ["r²SCAN single point with electric field gradients, 2 runs (10 atoms, spin-polarised): 55 s (2,420 k-points) and 69 s (1,152 k-points) on 16 vCPUs (AMD EPYC).", "r²SCAN single point (10 atoms, 600 k-points, spin-polarised): 40 s on 16 vCPUs (AMD EPYC).", "Together these used 44 vCPU-minutes."]}}